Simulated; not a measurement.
{"formula": "C14H14CoN8O2", "space_group": "P2_1/c", "property": "orbital make-up of the electronic states", "method": {"name": "r²SCAN+rVV10, with Löwdin's projections of the states", "program": "our DFT code", "known_error": "In our tests on 61 crystals, our DFT code and VASP agreed within 0.05 eV on a centre and 1 point on a share nine times in ten, but another choice of orbitals often changes a share by 10 to 60% of itself, and typically moves a centre by 0.1 eV, or by 0.3 for an early metal's d and 0.7 for a metal's p."}, "notes": ["Our DFT code projects the states on free atoms' orbitals, made orthogonal by Löwdin's method, and our own script averages over energy, so counts and shares are approximate.", "A shell's centre is the mean energy of the middle 80% of its filled states, over all its element's atoms, and its marks are the means around their 10% and 90% points. Its count includes its share of the bonds, so a formally empty shell has one too.", "What a shell has below the lowest energy that is counted, as in the 2s bands of N, O and F, is left out, so its count can be short.", "Energies are from the valence-band top, and states are counted down to −12 eV. A shell may have gaps between its marks, so its centre is a mean and needn't be a level. Weight in a distant band can pull a mark far out, and the centre too.", "The shares of the highest filled and the lowest empty state are means over any states that are degenerate with them. Those within 0.3 eV can differ, since a flatter band nearby can outweigh that state.", "The rest of the states lies in shells that aren't named, such as most elements' outer s, or in no orbital, as between the atoms. Most metals' empty p shells aren't projected on, so their neighbours' counts and shares take in part of that weight.", "The remaining notes are on the crystal's structure and ground state.", "r²SCAN makes azides too stable beside N₂. So an azide can seem stable though the real one would release energy by giving off N₂.", "Without a U, the gap in r²SCAN+rVV10 of a compound with moments on an open d shell can be several times too narrow.", "r²SCAN+rVV10 can choose the wrong magnetic order, or give one to a crystal that really has none."], "values": {"filled_shells": {"Co 3d": {"electrons_per_atom": 7.3, "centre_eV": -2.0, "lower_mark_eV": -5.2, "upper_mark_eV": -0.2}, "C 2p": {"electrons_per_atom": 2.5, "centre_eV": -5.84, "lower_mark_eV": -8.9, "upper_mark_eV": -2.5}, "O 2p": {"electrons_per_atom": 4.5, "centre_eV": -4.56, "lower_mark_eV": -7.9, "upper_mark_eV": -1.7}, "N 2p": {"electrons_per_atom": 3.2, "centre_eV": -5.38, "lower_mark_eV": -8.5, "upper_mark_eV": -1.3}, "H 1s": {"electrons_per_atom": 0.6, "centre_eV": -6.31, "lower_mark_eV": -9.2, "upper_mark_eV": -4.5}}, "shares_within_0.3_eV_of_the_valence_band_top_percent": {"Co 3d": 76, "N 2p": 19, "C 2p": 2, "the rest": 2}, "shares_within_0.3_eV_of_the_conduction_band_bottom_percent": {"Co 3d": 41, "C 2p": 32, "N 2p": 16, "O 2p": 7, "H 1s": 1, "the rest": 2}, "shares_of_the_highest_filled_state_percent": {"Co 3d": 63, "N 2p": 34, "the rest": 2}, "shares_of_the_lowest_empty_state_percent": {"Co 3d": 48, "C 2p": 26, "N 2p": 16, "O 2p": 5, "H 1s": 1, "the rest": 3}}, "structure": {"cell": {"a": 11.478, "b": 8.32, "c": 7.804, "beta": 94.16}, "sites": [["Co", "2a", 0, 0, 0], ["C", "4e", 0.1237, 0.1761, 0.5202], ["C", "4e", 0.2035, 0.0583, 0.4837], ["C", "4e", 0.2436, 0.1242, 0.9321], ["C", "4e", 0.3069, 0.1028, 0.4143], ["C", "4e", 0.328, 0.2336, 0.8914], ["C", "4e", 0.3732, 0.6921, 0.909], ["C", "4e", 0.3929, 0.52, 0.8626], ["O", "4e", 0.4757, 0.021, 0.2831], ["N", "4e", 0.0552, 0.6008, 0.2771], ["N", "4e", 0.0813, 0.7223, 0.215], ["N", "4e", 0.1107, 0.661, 0.6445], ["N", "4e", 0.1412, 0.1677, 0.9915], ["H", "4e", 0.0423, 0.1434, 0.5729], ["H", "4e", 0.1831, 0.5664, 0.0057], ["H", "4e", 0.2561, -0.0037, 0.915], ["H", "4e", 0.2906, 0.7325, 0.8443], ["H", "4e", 0.3651, 0.7044, 0.047], ["H", "4e", 0.4078, 0.1917, 0.84], ["H", "4e", 0.4442, 0.7333, 0.3692]], "relaxed_in": "r²SCAN+rVV10", "starting_structure": "a measured one from the Crystallography Open Database"}, "ground_state": {"method": "r²SCAN+rVV10", "program": "our DFT code", "energy_above_hull_meV_per_atom": 288, "magnetic_order": "antiferromagnetic"}, "run_times": {"this_property": ["Our DFT code, r²SCAN+rVV10 single point with density of states (78 atoms, 36 k-points, 245-point k-mesh for the density of states, spin-polarised): 8.8 min on 16 vCPUs (AMD EPYC)."]}}